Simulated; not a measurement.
{"subject": "A step of wet etching: the Si–F bond of SiH₃–F, attacked in water by water, with 3 further water molecules", "context": "The molecule can be a dissolved product of etching. The etchant is met in rinses and every aqueous bath. Clusters and etchants are crossed systematically, so this needn't be a workable etch, and one step's rate isn't a film's etch rate.", "cluster_smiles": "[SiH3:1][F:2]", "etchant_smiles": "[OH2:3]", "numbered_atoms": "1 is the centre, 2 leaves it, and 3 or an atom like it attacks. Protons on N, O, S and halogens are free to move, so the names are of the starting forms.", "total_charge": 0, "method": {"search": "A learned potential (OrbMol-v2), with a correction for the solvent that we fitted to DFT, searched at random for the complexes, intermediates and saddles, with protons passing directly or by way of the other molecules. It kept only paths on which the named etchant breaks the named bond, though a water may bind the centre too, and which leave the cluster's other bonds whole. So an attack by another of the molecules, on another bond or on a capping group may be faster. Most of that search ran on a quicker network that we taught to copy the potential, which then refined the lowest. All structures are closed shells, so no path by way of radicals, or of the solid's own electrons and holes, was searched.", "structures_and_vibrations": "B3LYP-D4 in PySCF, in a C-PCM continuum of water with SMD's radii (but at least 2 Å for metals), then converged the lowest candidates, followed each saddle downhill to both its ends by relaxations in short steps, and gave the vibrations, by differences of its forces. Its basis is def2-SVP on H to F, and def2-TZVP on heavier atoms without the main groups' f functions, with diffuse functions on N, chalcogens and halogens. Every structure, vibration and energy here is from DFT or beyond. ", "energies": "Final energies are single points by PySCF, in the def2-TZVPD basis with density fitting, in SMD's continuum of water at 25 °C, with SMD18's radii for Br and I and at least 2 Å for each metal. Elements past Kr have def2's scalar-relativistic core potentials, and there is no other relativity, no spin–orbit coupling and no counterpoise correction. The second continuum is C-PCM, with 1.2 times the van der Waals radii (1.32 Å for H, and at least 2.4 Å for metals) and no surface tensions. The values in a vacuum are on the same structures. There most ions with two or more negative charges don't bind their last electrons, which only the basis holds in. CCSD(T) is a composite estimate of its basis limit in a vacuum, with ωB97M-V's solvation energy added: Hartree–Fock in quadruple zeta, MP2's correlation extrapolated from triple and quadruple zeta (both by PySCF), and Psi4's DLPNO-CCSD(T) less its local MP2 in triple zeta, with its normal cut-offs, but for a tight one on pairs and looser ones on triples. The bases are jun-cc-pV(n+d)Z for H, B to F and Al to Cl, cc-pwCVnZ for the d block, and aug-cc-pwCVnZ less its highest diffuse shell for the heavier p block, with core potentials from Cu on. The d block's outer cores and the heavier p block's d shells are correlated, and other cores are frozen. On 14 small reactions of ours, the local approximation was 0.014 eV (0.6% of their mean size) from canonical CCSD(T) on average, and at most 0.04 eV (3%), and bound every complex a little too weakly.", "charges_and_bond_orders": "Charges, Wiberg's bond orders (both in intrinsic atomic orbitals) and frontier levels are ωB97M-V's in SMD. Atoms are numbered by their lines in that point's own structure, and angles are in degrees.", "free_energies": "A free energy adds to each method's energy the zero-point and thermal terms of a rigid rotor and harmonic oscillator, with Grimme's free-rotor entropy for soft modes, at 1 mol/L. Each state is the lowest arrangement that was found for it, with no symmetry number or entropy of conformers, so values are for one bond. Changes of conformer and of hydrogen bonds, the moves of protons away from an intermediate's centre or within the reactants' and products' complexes, and a metal's uptake of water are all taken to be fast.", "barriers_and_rates": "The barrier is the largest rise in free energy along the path, from the separate reactants, their complex, or any intermediate that is reached before that rise's top. B3LYP-D4, with estimated thermal terms, judges which minima off the path are so reached. But where such a minimum seemed deep enough to raise the barrier, and its way in lay within about 30 kJ/mol of that top, ωB97M-V at 25 °C settles it for all methods. Every method's barrier is along the path that is lowest by ωB97M-V, which needn't be its own lowest. Rates are Eyring's, with no tunnelling or recrossing. The continuum is that of pure water at 25 °C at every temperature, which is a rough stand-in for a hot or concentrated bath, and its own entropy is counted in the energy. Bringing molecules together costs a gas's entropy here, so a barrier from the separate reactants probably grows too fast with temperature, by roughly 15 kJ/mol in 100 K, and these rates give no reliable activation energy."}, "known_errors": "These calculations missed their check against measurements, in every method. On 31 measured rates of molecules in water, ωB97M-V's barriers are 13 kJ/mol (17%) off on average, which is over a hundredfold in rate. It orders 49 of 53 clearly different pairs of molecules' rates rightly, but its differences are about as far off as the measured ones are large. Against 19 etch rates of Si, Ge and their compounds, each taken as one site's barrier, it's 27 kJ/mol (30%) off, and orders only 16 of 21 clear pairs rightly, so it doesn't predict selectivities. Its 22 activation energies are 30 kJ/mol (51%) too low on average. No molecule tested an oxidation, fluoride's attack on Si, or any bond of Si or Ge but Si–O, and nothing tested HfO₂, ZrO₂, a low-k film or any III–V compound but AlN. In our own tests, three new searches in place of the one, with an earlier and less thorough way of following them up, moved 102 barriers by 4 kJ/mol (6%) on average, 13 of them by over 10, and by at most 26. Converging and vibrating the structures again in a triple-zeta basis on every atom moved 21 smaller cases' barriers by 1.2 kJ/mol (1.4%) on average, and by at most 4. The forces leave out the grid's response. Adding it, on a finer grid, moved 34 structures' free energies by 0.3 kJ/mol on average (0.4% of a typical barrier), and by at most 3.", "separate_reactants": {"about": "The zero of every level is the cluster alone at 1 mol/L, and the etchant together with its waters at 13.8 mol/L, which is pure water's 55.3 shared among such clusters, each in the continuum.", "cluster": {"centre": "Si2", "centre's_charge": 1.12, "centre's_neighbours": [{"atoms": "Si2–F1", "group": "F, which leaves", "length_ang": 1.632, "bond_order": 0.61, "charge": -0.6, "hydrogen_bonds_accepted": 0}, {"atoms": "Si2–H3", "group": "H", "length_ang": 1.477, "bond_order": 0.92, "charge": -0.17, "angle_from_the_leaving_atom": 107}, {"atoms": "Si2–H4", "group": "H", "length_ang": 1.477, "bond_order": 0.92, "charge": -0.17, "angle_from_the_leaving_atom": 107}, {"atoms": "Si2–H5", "group": "H", "length_ang": 1.477, "bond_order": 0.92, "charge": -0.17, "angle_from_the_leaving_atom": 107}], "highest_filled_eV": -11.943, "lowest_empty_eV": 1.063}, "etchant_with_its_waters": {"molecules": "4 H₂O", "highest_filled_eV": -11.552}}, "mechanism": "associative: the centre takes a new group, and the bond breaks afterwards", "lowest_path_found": [{"point": "the reactants' complex", "molecules": "SiH₃F + 4 H₂O", "free_energy_at_25_C_kJ_per_mol": {"ωB97M-V": 21.1, "PBE0-D3(BJ)": 19.7, "r²SCAN-D4": 19.6, "LC-ωPBE-D3(BJ)": 21.4, "CCSD(T)": 22.2, "ωB97M-V in C-PCM": 25.9}, "energy_without_thermal_terms_by_ωB97M-V_kJ_per_mol": -12.6, "centre": "Si1", "centre's_charge": 1.1, "centre's_neighbours": [{"atoms": "Si1–F2", "group": "F, which leaves", "length_ang": 1.636, "bond_order": 0.6, "charge": -0.59, "hydrogen_bonds_accepted": 1}, {"atoms": "Si1–H7", "group": "H", "length_ang": 1.476, "bond_order": 0.92, "charge": -0.17, "angle_from_the_leaving_atom": 107}, {"atoms": "Si1–H8", "group": "H", "length_ang": 1.476, "bond_order": 0.92, "charge": -0.17, "angle_from_the_leaving_atom": 107}, {"atoms": "Si1–H9", "group": "H", "length_ang": 1.477, "bond_order": 0.93, "charge": -0.16, "angle_from_the_leaving_atom": 107}]}, {"point": "held point 1", "what": "No lower saddle was found for this part, in which Si1–O3 forms. In its place this is the structure relaxed with Si1–O3 held apart, from which DFT falls to the bonded side when it's let go.", "force_left_on_that_bond_eV_per_ang": 0.06, "free_energy_at_25_C_kJ_per_mol": {"ωB97M-V": 19.8, "PBE0-D3(BJ)": 19.4, "r²SCAN-D4": 19.1, "LC-ωPBE-D3(BJ)": 19.4, "CCSD(T)": 21.1, "ωB97M-V in C-PCM": 21.6}, "energy_without_thermal_terms_by_ωB97M-V_kJ_per_mol": -12.2, "note": "By ωB97M-V, with the thermal terms, it lies under a neighbouring minimum, and so is no barrier from that side.", "centre": "Si1", "centre's_charge": 1.1, "centre's_neighbours": [{"atoms": "Si1–F2", "group": "F, which leaves", "length_ang": 1.635, "bond_order": 0.6, "charge": -0.6, "hydrogen_bonds_accepted": 0}, {"atoms": "Si1–O3", "group": "OH₂", "length_ang": 3.368, "bond_order": 0, "charge": -0.79, "hydrogen_bonds_accepted": 1, "angle_from_the_leaving_atom": 179}, {"atoms": "Si1–H7", "group": "H", "length_ang": 1.474, "bond_order": 0.92, "charge": -0.17, "angle_from_the_leaving_atom": 107}, {"atoms": "Si1–H8", "group": "H", "length_ang": 1.477, "bond_order": 0.92, "charge": -0.17, "angle_from_the_leaving_atom": 107}, {"atoms": "Si1–H9", "group": "H", "length_ang": 1.477, "bond_order": 0.92, "charge": -0.17, "angle_from_the_leaving_atom": 107}]}, {"point": "intermediate 1", "what": "an adduct", "molecules": "SiH₅OF + 3 H₂O", "free_energy_at_25_C_kJ_per_mol": {"ωB97M-V": 17.0, "PBE0-D3(BJ)": 17.2, "r²SCAN-D4": 17.1, "LC-ωPBE-D3(BJ)": 17.7, "CCSD(T)": 21.8, "ωB97M-V in C-PCM": 17.1}, "energy_without_thermal_terms_by_ωB97M-V_kJ_per_mol": -23.2, "centre": "Si1", "centre's_charge": 1.07, "centre's_neighbours": [{"atoms": "Si1–F2", "group": "F, which leaves", "length_ang": 1.67, "bond_order": 0.53, "charge": -0.64, "hydrogen_bonds_accepted": 0}, {"atoms": "Si1–O3", "group": "OH₂", "length_ang": 2.375, "bond_order": 0.19, "charge": -0.72, "hydrogen_bonds_accepted": 1, "angle_from_the_leaving_atom": 178}, {"atoms": "Si1–H7", "group": "H", "length_ang": 1.474, "bond_order": 0.92, "charge": -0.18, "angle_from_the_leaving_atom": 101}, {"atoms": "Si1–H8", "group": "H", "length_ang": 1.475, "bond_order": 0.92, "charge": -0.18, "angle_from_the_leaving_atom": 101}, {"atoms": "Si1–H9", "group": "H", "length_ang": 1.474, "bond_order": 0.92, "charge": -0.18, "angle_from_the_leaving_atom": 101}]}, {"point": "saddle 1", "what": "Between the two ends of its descents, H15 moves from O5 to O3 and H16 moves from O4 to O5.", "unstable_mode_per_cm": "328i", "that_mode_mostly_changes": ["O5–H15", "O3–H15"], "free_energy_at_25_C_kJ_per_mol": {"ωB97M-V": 62.5, "PBE0-D3(BJ)": 52.7, "r²SCAN-D4": 47.2, "LC-ωPBE-D3(BJ)": 56.3, "CCSD(T)": 76.8, "ωB97M-V in C-PCM": 70.0}, "energy_without_thermal_terms_by_ωB97M-V_kJ_per_mol": 21.4, "note": "By ωB97M-V, with the thermal terms, it lies under a neighbouring minimum, and so is no barrier from that side.", "centre": "Si1", "centre's_charge": 1.07, "centre's_neighbours": [{"atoms": "Si1–F2", "group": "F, which leaves", "length_ang": 1.767, "bond_order": 0.42, "charge": -0.7, "hydrogen_bonds_accepted": 0}, {"atoms": "Si1–O4", "group": "OH", "length_ang": 1.877, "bond_order": 0.45, "charge": -0.85, "hydrogen_bonds_accepted": 2, "angle_from_the_leaving_atom": 177}, {"atoms": "Si1–H7", "group": "H", "length_ang": 1.49, "bond_order": 0.89, "charge": -0.22, "angle_from_the_leaving_atom": 91}, {"atoms": "Si1–H8", "group": "H", "length_ang": 1.49, "bond_order": 0.89, "charge": -0.23, "angle_from_the_leaving_atom": 91}, {"atoms": "Si1–H9", "group": "H", "length_ang": 1.488, "bond_order": 0.89, "charge": -0.22, "angle_from_the_leaving_atom": 91}], "other_changing_bonds": [{"atoms": "O3–H15", "length_ang": 1.138, "bond_order": 0.49}, {"atoms": "O4–H16", "length_ang": 1.551, "bond_order": 0.19}, {"atoms": "O5–H15", "length_ang": 1.298, "bond_order": 0.34}, {"atoms": "O5–H16", "length_ang": 1.027, "bond_order": 0.66}]}, {"point": "intermediate 2", "what": "an adduct", "molecules": "SiH₄OF⁻ + H₃O⁺ + 2 H₂O", "free_energy_at_25_C_kJ_per_mol": {"ωB97M-V": 64.9, "PBE0-D3(BJ)": 55.8, "r²SCAN-D4": 50.7, "LC-ωPBE-D3(BJ)": 59.4, "CCSD(T)": 78.5, "ωB97M-V in C-PCM": 72.8}, "energy_without_thermal_terms_by_ωB97M-V_kJ_per_mol": 20.8, "centre": "Si1", "centre's_charge": 1.07, "centre's_neighbours": [{"atoms": "Si1–F2", "group": "F, which leaves", "length_ang": 1.769, "bond_order": 0.42, "charge": -0.7, "hydrogen_bonds_accepted": 0}, {"atoms": "Si1–O3", "group": "OH", "length_ang": 1.87, "bond_order": 0.46, "charge": -0.85, "hydrogen_bonds_accepted": 2, "angle_from_the_leaving_atom": 177}, {"atoms": "Si1–H7", "group": "H", "length_ang": 1.488, "bond_order": 0.89, "charge": -0.23, "angle_from_the_leaving_atom": 90}, {"atoms": "Si1–H8", "group": "H", "length_ang": 1.491, "bond_order": 0.89, "charge": -0.23, "angle_from_the_leaving_atom": 91}, {"atoms": "Si1–H9", "group": "H", "length_ang": 1.491, "bond_order": 0.89, "charge": -0.23, "angle_from_the_leaving_atom": 91}]}, {"point": "saddle 2", "what": "Between the two ends of its descents, Si1–F2 breaks, H11 moves from O3 to F2 and H12 moves from O4 to O3.", "unstable_mode_per_cm": "554i", "that_mode_mostly_changes": ["O4–H12", "O3–H12"], "free_energy_at_25_C_kJ_per_mol": {"ωB97M-V": 63.0, "PBE0-D3(BJ)": 56.4, "r²SCAN-D4": 50.4, "LC-ωPBE-D3(BJ)": 57.5, "CCSD(T)": 79.7, "ωB97M-V in C-PCM": 71.5}, "energy_without_thermal_terms_by_ωB97M-V_kJ_per_mol": 23.1, "note": "By ωB97M-V, with the thermal terms, it lies under a neighbouring minimum, and so is no barrier from that side.", "centre": "Si1", "centre's_charge": 1.04, "centre's_neighbours": [{"atoms": "Si1–F2", "group": "F, which leaves", "length_ang": 1.916, "bond_order": 0.33, "charge": -0.66, "hydrogen_bonds_accepted": 1}, {"atoms": "Si1–O6", "group": "OH", "length_ang": 1.784, "bond_order": 0.54, "charge": -0.93, "hydrogen_bonds_accepted": 1, "angle_from_the_leaving_atom": 173}, {"atoms": "Si1–H7", "group": "H", "length_ang": 1.489, "bond_order": 0.89, "charge": -0.23, "angle_from_the_leaving_atom": 85}, {"atoms": "Si1–H8", "group": "H", "length_ang": 1.483, "bond_order": 0.9, "charge": -0.21, "angle_from_the_leaving_atom": 85}, {"atoms": "Si1–H9", "group": "H", "length_ang": 1.485, "bond_order": 0.9, "charge": -0.2, "angle_from_the_leaving_atom": 88}], "other_changing_bonds": [{"atoms": "F2–H11", "length_ang": 1.51, "bond_order": 0.16}, {"atoms": "O3–H12", "length_ang": 1.202, "bond_order": 0.43}, {"atoms": "O4–H12", "length_ang": 1.218, "bond_order": 0.41}]}, {"point": "the products' complex", "molecules": "SiH₄O + HF + 3 H₂O", "free_energy_at_25_C_kJ_per_mol": {"ωB97M-V": 27.6, "PBE0-D3(BJ)": 18.3, "r²SCAN-D4": 19.0, "LC-ωPBE-D3(BJ)": 22.9, "CCSD(T)": 31.7, "ωB97M-V in C-PCM": 26.3}, "energy_without_thermal_terms_by_ωB97M-V_kJ_per_mol": -2.6, "centre": "Si1", "centre's_charge": 1.04, "centre's_neighbours": [{"atoms": "Si1–F2", "group": "FH, which leaves", "length_ang": 5.677, "bond_order": 0, "charge": -0.57, "hydrogen_bonds_accepted": 1}, {"atoms": "Si1–O4", "group": "OH", "length_ang": 1.656, "bond_order": 0.76, "charge": -0.91, "hydrogen_bonds_accepted": 1}, {"atoms": "Si1–H7", "group": "H", "length_ang": 1.48, "bond_order": 0.93, "charge": -0.17}, {"atoms": "Si1–H8", "group": "H", "length_ang": 1.485, "bond_order": 0.91, "charge": -0.19}, {"atoms": "Si1–H9", "group": "H", "length_ang": 1.485, "bond_order": 0.9, "charge": -0.19}], "imaginary_modes_counted_as_real_per_cm": ["18i"]}], "barrier": {"at_25_C_kJ_per_mol": {"ωB97M-V": 64.9, "PBE0-D3(BJ)": 56.4, "r²SCAN-D4": 50.7, "LC-ωPBE-D3(BJ)": 59.4, "CCSD(T)": 79.7, "ωB97M-V in C-PCM": 72.8}, "range_over_the_methods_kJ_per_mol": 29.0, "that_range_as_percent_of_ωB97M-V's_barrier": 45, "by_ωB97M-V_it_runs": "from the separate reactants to intermediate 2", "its_parts_by_ωB97M-V_kJ_per_mol": {"energy_in_a_vacuum": 106.0, "the_continuum": -85.2, "zero_point_energy": 5.6, "thermal_enthalpy": -3.0, "minus_T_times_entropy": 41.5}, "the_same_rise_by_the_structures'_B3LYP-D4_kJ_per_mol": 63.6}, "rates": [{"celsius": 25, "barrier_by_ωB97M-V_kJ_per_mol": 64.9, "log10_of_the_rate_per_second_in_pure_water": {"ωB97M-V": 1.4, "PBE0-D3(BJ)": 2.9, "r²SCAN-D4": 3.9, "LC-ωPBE-D3(BJ)": 2.4, "CCSD(T)": -1.2, "ωB97M-V in C-PCM": 0.0}}, {"celsius": 80, "barrier_by_ωB97M-V_kJ_per_mol": 73.1, "log10_of_the_rate_per_second_in_pure_water": {"ωB97M-V": 2.1, "PBE0-D3(BJ)": 3.3, "r²SCAN-D4": 4.2, "LC-ωPBE-D3(BJ)": 2.9, "CCSD(T)": -0.1, "ωB97M-V in C-PCM": 0.9}}, {"celsius": 160, "barrier_by_ωB97M-V_kJ_per_mol": 85.0, "log10_of_the_rate_per_second_in_pure_water": {"ωB97M-V": 2.7, "PBE0-D3(BJ)": 3.7, "r²SCAN-D4": 4.4, "LC-ωPBE-D3(BJ)": 3.4, "CCSD(T)": 0.9, "ωB97M-V in C-PCM": 1.8}}], "net_reaction": {"about": "That bond's reaction with the neutral reagent, between separate molecules in the continuum with no explicit water, each at 1 mol/L but for water, which is pure. Against eight measured equilibria, ωB97M-V's net reactions are 28 kJ/mol (109%) too favourable for the four in which HF replaces a borate's OH, and 6 (47%) off on average for the rest. Against the NBS tables (Wagman et al., J. Phys. Chem. Ref. Data 11, Suppl. 2, 1982), ωB97M-V in SMD hydrates a lone HF 14 kJ/mol (43%) too weakly, and a water 4 kJ/mol (16%) too strongly, which by itself makes the side with HF too high.", "smiles": "F[SiH3] + O >> F + O[SiH3]", "free_energy_at_25_C_kJ_per_mol": {"ωB97M-V": 32.3, "PBE0-D3(BJ)": 30.3, "r²SCAN-D4": 33.2, "LC-ωPBE-D3(BJ)": 31.3, "CCSD(T)": 32.7, "ωB97M-V in C-PCM": 29.6}, "energy_without_thermal_terms_by_ωB97M-V_kJ_per_mol": 41.3}, "other_saddles_or_held_points": {"about": "These are the structures' own B3LYP-D4 energies, with no thermal terms, above the reactants' complex. None is on the paths above.", "list": [{"between": ["the products' complex", "intermediate 1"], "is_a_saddle": true, "energy_kJ_per_mol": 50.4, "changing_bonds_ang": ["Si–F 1.90", "F–H 1.48", "O–H 1.02", "O–H 1.18", "O–H 1.56", "O–H 1.02", "O–H 1.24"]}]}, "starts_in_the_search": 10154, "series": ["Si–F, with H or SiH₃ on the centre, in which what changes is the number of SiH₃ groups on the centre", "SiH₃–F with each etchant"], "structures_ang": {"the separate cluster": ["F 0.421 0.826 1.262", "Si -0.018 -0.035 -0.053", "H 1.134 -0.027 -0.979", "H -0.341 -1.401 0.409", "H -1.196 0.637 -0.639"], "the reactants' complex": ["Si 1.021 1.794 1.161", "F 1.786 1.749 -0.285", "O -1.637 -1.101 0.988", "O 0.742 -0.453 -2.013", "O -1.807 0.350 -1.338", "O 0.735 -2.190 0.130", "H -0.397 2.101 0.891", "H 1.194 0.466 1.782", "H 1.673 2.859 1.950", "H -1.835 1.290 -1.104", "H -0.792 -1.563 0.760", "H 1.324 0.279 -1.752", "H -0.170 -0.110 -1.843", "H -2.297 -1.805 1.074", "H -1.837 -0.129 -0.472", "H 1.464 -1.949 0.722", "H 0.832 -1.589 -0.652"], "held point 1": ["Si -1.291 1.394 1.523", "F -2.446 1.425 2.679", "O 1.082 1.250 -0.862", "O -0.767 -0.368 -2.079", "O -0.042 -2.400 -0.368", "O 1.968 -0.840 0.674", "H -1.199 -0.002 1.059", "H -0.040 1.853 2.162", "H -1.737 2.311 0.455", "H 1.504 0.555 -0.296", "H 1.794 1.599 -1.420", "H -0.136 0.294 -1.702", "H -1.649 -0.015 -1.886", "H 0.269 -3.151 -0.895", "H -0.366 -1.737 -1.027", "H 1.269 -1.472 0.369", "H 1.784 -0.694 1.614"], "intermediate 1": ["Si -1.048 1.713 1.331", "F -2.217 2.081 2.464", "O 0.563 1.135 -0.316", "O -0.802 -0.509 -2.086", "O 0.208 -2.631 -0.641", "O 1.981 -0.950 0.591", "H -1.256 0.262 1.181", "H 0.173 2.131 2.045", "H -1.470 2.565 0.205", "H 1.177 0.432 0.040", "H 1.127 1.867 -0.613", "H -0.363 0.178 -1.533", "H -1.752 -0.367 -1.954", "H 0.604 -3.272 -1.252", "H -0.208 -1.944 -1.219", "H 1.387 -1.643 0.205", "H 1.898 -1.047 1.552"], "saddle 1": ["Si 0.964 0.722 -1.907", "F 0.833 1.799 -3.302", "O -1.707 -0.249 2.047", "O 1.009 -0.391 -0.397", "O 0.517 0.708 1.876", "O -1.309 -1.657 -0.039", "H 0.985 -0.469 -2.803", "H 2.264 1.340 -1.522", "H -0.316 1.249 -1.362", "H 1.789 -0.967 -0.360", "H -2.408 0.406 1.883", "H 0.520 1.674 1.771", "H -1.178 -2.602 0.135", "H -0.397 -1.282 -0.229", "H -0.697 0.274 2.020", "H 0.795 0.314 0.969", "H -1.663 -0.869 1.220"], "intermediate 2": ["Si -0.466 1.174 -1.947", "F -0.523 2.719 -2.809", "O -0.367 -0.408 -0.956", "O -1.480 -0.304 1.420", "O 0.742 -0.482 2.529", "O 1.900 -0.690 0.337", "H -0.006 1.869 -0.714", "H -1.919 0.957 -2.202", "H 0.513 0.642 -2.938", "H -1.147 -0.380 0.468", "H -0.617 -1.199 -1.458", "H -2.046 -1.077 1.573", "H -0.250 -0.396 2.153", "H 2.284 -1.568 0.182", "H 1.330 -0.579 1.644", "H 0.979 0.358 2.962", "H 1.072 -0.637 -0.243"], "saddle 2": ["Si 1.046 -0.249 -1.332", "F 0.003 1.114 -2.185", "O -1.780 1.677 -0.488", "O -1.252 0.722 1.671", "O 0.305 -1.380 1.805", "O 1.846 -1.553 -0.414", "H 1.395 0.822 -0.360", "H -0.237 -0.991 -1.266", "H 1.861 -0.323 -2.571", "H -2.623 1.305 -0.798", "H -1.086 1.477 -1.205", "H -1.496 1.180 0.569", "H -0.811 1.401 2.209", "H -0.644 -0.093 1.675", "H -0.221 -2.192 1.872", "H 0.917 -1.525 1.029", "H 2.780 -1.392 -0.210"], "the products' complex": ["Si 0.902 0.656 -2.623", "F -0.856 -2.009 2.071", "O -1.593 0.233 2.510", "O 0.898 0.391 -0.989", "O 0.915 -2.076 -0.004", "O -0.351 1.923 0.884", "H 0.794 2.121 -2.807", "H 2.160 0.162 -3.241", "H -0.245 -0.021 -3.280", "H -2.543 0.330 2.338", "H -1.186 -1.046 2.251", "H 0.906 -0.549 -0.642", "H 0.135 1.399 0.199", "H 0.601 -2.730 -0.647", "H 0.263 -2.103 0.731", "H 0.332 2.433 1.348", "H -1.132 0.884 1.899"]}, "run_times": ["search by a learned potential (OrbMol-v2) plus a model of solvation, 2 runs (12 to 17 atoms): 287 to 1,596 s each on 16 vCPUs (AMD EPYC, Intel Xeon).", "convergence of saddles, with the descents to their ends, by B3LYP-D4 in C-PCM water, in PySCF, 4 runs (17 atoms): 348 to 437 s each on 4 vCPUs (AMD EPYC, Intel Xeon).", "relaxation of the lowest candidates by B3LYP-D4 in C-PCM water, in PySCF, 10 runs (2 to 17 atoms): 12 to 302 s each on 4 vCPUs (AMD EPYC).", "vibrations by B3LYP-D4 in C-PCM water, in PySCF, 7 runs (17 atoms): 103 to 143 s each on 16 vCPUs (AMD EPYC, Intel Xeon).", "def2-TZVPD single points in PySCF, in four functionals in SMD water, and in ωB97M-V also in C-PCM and a vacuum, 13 runs (2 to 17 atoms): 11 to 309 s each on 4 vCPUs (AMD EPYC, Intel Xeon).", "search by a learned potential (OrbMol-v2) plus a model of solvation, 4 runs (2 to 6 atoms): 10 to 18 s each on 4 vCPUs (AMD EPYC).", "vibrations by B3LYP-D4 in C-PCM water, in PySCF, 5 runs (2 to 12 atoms): 7 to 235 s each on 4 vCPUs (AMD EPYC, Intel Xeon)."]}